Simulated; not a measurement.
{"formula": "NaB6C6N12H30I", "space_group": "R-3", "property": "spin–orbit splittings at the band edges", "method": {"name": "r²SCAN with spin–orbit coupling", "program": "dft", "known_error": "In our tests on 11 semiconductors with no atom heavier than tellurium, r²SCAN's split-off energies were typically 5% under the measured ones (in Carrier and Wei, arXiv:cond-mat/0403409), while its gaps are usually too narrow, and its spin splittings have had only one test against measurement (Sakano et al., arXiv:1205.3005)."}, "notes": ["The bands, and so the gap, were made self-consistent with spin–orbit coupling, with no atom moved.", "The crystal has an inversion, which with time reversal keeps every level twofold, so no band's spins are split.", "Coordinates of k are in the reciprocal axes of the conventional cell.", "The remaining notes are on the crystal's structure and ground state.", "In a crystal of molecules, the gap in r²SCAN+rVV10 was typically 35 to 45% narrower than by G₀W₀ in our tests.", "With spin–orbit coupling a gap in r²SCAN+rVV10 is usually too narrow, so it needn't be nearer the real one than the gap without."], "structure": {"cell": {"a": 10.873, "c": 16.322}, "sites": [["Na", "3a", 0, 0, 0], ["B", "18f", 0.0613, 0.2524, 0.2431], ["C", "18f", -0.002, 0.1963, 0.1555], ["N", "18f", 0.0097, 0.2993, 0.6024], ["N", "18f", 0.0436, 0.8486, 0.9094], ["H", "18f", -0.0054, 0.8438, 0.7081], ["H", "18f", 0.0076, 0.2686, 0.6617], ["H", "18f", 0.0136, 0.7514, 0.0679], ["H", "18f", 0.0411, 0.2414, 0.5675], ["H", "18f", 0.0348, 0.5565, 0.9055], ["I", "3b", 0, 0, 0.5]], "relaxed_in": "r²SCAN+rVV10", "starting_structure": "a measured one from the Crystallography Open Database"}, "values": {"r²SCAN_gap_without_the_coupling_eV": 4.49, "r²SCAN_gap_with_the_coupling_eV": 4.31, "valence_top_at": "zone-boundary point k = (0, 0, 1.5)", "conduction_bottom_at": "zone-boundary point k = (0, 0, 1.5)", "valence_split_off_energy_eV": 0.83, "valence_spin_splitting_meV": 0, "valence_spin_splitting_coefficient_α_eV_Å": 0, "conduction_spin_splitting_meV": 0, "conduction_spin_splitting_coefficient_α_eV_Å": 0}, "ground_state": {"method": "r²SCAN+rVV10", "program": "dft", "energy_above_hull_meV_per_atom": 295, "magnetic_order": "none"}, "notes_on_the_results": {"notes": ["Without the coupling, the valence edge at the zone-boundary point k = (0, 0, 1.5) has three levels within 287 meV. With it, the second pair of levels there lies 217 meV lower than the first, and the third 969 meV lower. That fits one threefold level which the crystal field has split, with a split-off energy of 832 meV, though the levels' orbitals weren't examined.", "Without the coupling, the conduction edge isn't a threefold level that lies clear of the other bands, so it gets no split-off energy.", "The remaining notes are on the crystal's structure and ground state.", "Its volume ends 7% smaller than in the measured structure from which it began. The calculation leaves out thermal and zero-point expansion."]}, "run_times": {"this_property": ["r²SCAN single point, 2 runs (56 atoms): 5 s (3×3×3 k-mesh) and 10 s (81 k-points) on 16 vCPUs (AMD EPYC).", "r²SCAN single point with band energies, 2 runs (56 atoms, 3×3×3 k-mesh): 11 s (bands at 24 k-points) and 17 s (bands at 35 k-points) on 16 vCPUs.", "r²SCAN+SOC single point with band energies (56 atoms, 3×3×3 k-mesh, with a search for the band edges over many further k-points): 15 s on 16 vCPUs (AMD EPYC).", "Together these used 15 vCPU-minutes."]}}